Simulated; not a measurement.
{"formula": "CdSeO4·H2O", "space_group": "P2_1/c", "property": "Bader charges", "method": {"name": "r²SCAN, with Bader's analysis of the density", "program": "our DFT code", "known_error": "In our tests on over 100 crystals, our DFT code's and VASP's mean charges of an element differed by 0.01 e in the median, and by about 0.3 e at most, in perchlorates, where our DFT code's match a calculation with all the electrons."}, "notes": ["Sites are numbered by element in the order of the structure's list, and are given only where an element's atoms differ by 0.05 e or more.", "A Bader charge is not an oxidation state: in a salt it's usually smaller, and in an alloy it also counts how the atoms share the space.", "Our own script averages the atoms' charges, and gives any maximum of the density on a bond between two like atoms of a non-metal or metalloid to those atoms.", "The remaining notes are on the crystal's structure and ground state.", "The gap in r²SCAN is typically 20 to 30% too narrow, by our tests."], "values": {"mean_charges_e": {"Cd": 1.45, "H": 0.65, "Se": 2.97, "O": -1.14}, "charges_of_unlike_sites_e": {"O1": -1.12, "O2": -1.12, "O3": -1.24, "O4": -1.13, "O5": -1.11}, "mean_basin_volumes_Å3": {"Cd": 14.6, "H": 1.6, "Se": 8.3, "O": 15.7}}, "structure": {"cell": {"a": 7.69, "b": 7.693, "c": 8.229, "beta": 120.88}, "sites": [["Cd", "4e", 0.208, 0.237, 0.2586], ["H", "4e", 0.1998, -0.0119, 0.5156], ["H", "4e", 0.4159, 0.0703, 0.6157], ["Se", "4e", 0.2627, 0.6161, 0.5174], ["O", "4e", 0.1092, 0.7246, 1.0012], ["O", "4e", 0.1174, 0.0105, 0.8358], ["O", "4e", 0.2704, 0.101, 0.5406], ["O", "4e", 0.343, 0.5065, 0.7169], ["O", "4e", 0.4576, 0.6958, 0.5142]], "relaxed_in": "r²SCAN", "starting_structure": "a measured one from the Crystallography Open Database"}, "ground_state": {"method": "r²SCAN", "program": "our DFT code", "energy_above_hull_meV_per_atom": 0, "magnetic_order": "none"}, "run_times": {"this_property": ["Our DFT code, r²SCAN single point with Bader charges (36 atoms, 90 k-points): 23 s on 16 vCPUs (AMD EPYC)."]}}